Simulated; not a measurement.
{"formula": "K3MgCd2Cl9", "space_group": "P-3m1", "property": "effective masses", "method": {"name": "r²SCAN+rVV10 without spin–orbit coupling or phonons, as the bare bands' conductivity masses, averaged over each edge's carriers at 300 K", "program": "The DFT code and BoltzTraP2 26.3.1", "known_error": "In our tests against HSE06 with spin–orbit coupling, r²SCAN's mean masses were 8% off for the electrons of 12 semiconductors and 13% off for the holes of nine, which were mostly too light."}, "notes": ["A carrier's mass is the harmonic mean over directions.", "The distance to the next band is the least at one k-point, among the states within 0.1 eV of the edge.", "Spin–orbit coupling splits a degenerate valence top, and can make the holes' density-of-states mass lighter.", "The remaining notes are on the crystal's structure and ground state.", "The gap of a halide in r²SCAN+rVV10 is typically 25 to 35% too narrow, by our tests."], "values": {"electron_mass_mₑ": 0.33, "electron_masses_by_direction_mₑ": {"in the ab plane": 0.32, "along c": 0.36}, "electron_density_of_states_mass_mₑ": 0.33, "effective_density_of_conduction_states_at_300_K_per_cm3": 4.7e+18, "conduction_bottom_at": "Γ", "distance_to_the_next_conduction_band_eV": 2.32, "hole_mass_mₑ": 2.8, "hole_masses_by_direction_mₑ": {"in the ab plane": 2.5, "along c": 3.6}, "hole_density_of_states_mass_mₑ": 11, "effective_density_of_valence_states_at_300_K_per_cm3": 8.7e+20, "valence_top_at": "A", "distance_to_the_next_valence_band_eV": 0.0}, "structure": {"cell": {"a": 7.189, "c": 8.81}, "sites": [["K", "1a", 0, 0, 0], ["K", "2d", "1/3", "2/3", 0.3309], ["Mg", "1b", 0, 0, 0.5], ["Cd", "2d", "1/3", "2/3", 0.8263], ["Cl", "3e", 0.5, 0, 0], ["Cl", "6i", 0.1624, 0.8376, 0.6612]], "relaxed_in": "r²SCAN+rVV10", "starting_structure": "a calculated one from the Alexandria database"}, "ground_state": {"method": "r²SCAN+rVV10", "program": "dft", "energy_above_hull_meV_per_atom": 54, "magnetic_order": "none"}, "notes_on_the_results": {"notes": ["Three bands meet at the valence top, to within 5 meV."]}, "run_times": {"this_property": ["r²SCAN+rVV10 single point with band energies, 6 runs (15 atoms, 36 k-points): from 6 s (bands at 24 k-points) to 27 s (bands at 320 k-points) on 16 vCPUs, summing to 94 s.", "BoltzTraP2, band interpolation and Boltzmann transport (15 atoms, 10 bands, 514 irreducible k-points): 11 s on 4 vCPUs (AMD EPYC).", "Together these used 26 vCPU-minutes."]}}